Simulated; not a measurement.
{"formula": "ZrW2Fe9", "space_group": "R-3m", "property": "plasma frequency and Fermi velocity", "method": {"name": "r²SCAN", "program": "The DFT code and BoltzTraP2 26.3.1", "known_error": "In our tests on 28 metals, its plasma frequencies missed the measured ones by 13% in the median and were mostly too high, most of all in the magnets Fe and FeSn, at 1.7 and 2.6 times the measured."}, "notes": ["BoltzTraP2 interpolated the bands from 1030 irreducible k-points. The sums over the Fermi surface are at 300 K, without spin–orbit coupling. The plasma frequency is Drude's, unscreened. All electrons are taken to have one mean free path λ, which isn't calculated. Correlations that make electrons heavier are left out.", "These are the figures of the magnetic order that is given, and can change much with that order.", "The remaining notes are on the crystal's structure and ground state.", "r²SCAN puts the magnetic metals Cr, Fe and Co too low in energy beside many of their compounds, so one that has been made can seem unstable, most of all where that element is among its competing phases.", "r²SCAN can give a metal moments that are too large, or that the real one lacks, and can choose the wrong order."], "structure": {"cell": {"a": 4.823, "c": 23.607}, "sites": [["Zr", "3a", 0, 0, 0], ["W", "6c", 0, 0, 0.148], ["Fe", "3b", 0, 0, 0.5], ["Fe", "6c", 0, 0, 0.3331], ["Fe", "18h", 0.1654, 0.8346, 0.2479]], "relaxed_in": "r²SCAN", "starting_structure": "a calculated one from the Alexandria database"}, "values": {"plasma_frequency_eV": 2.76, "rms_fermi_velocity_1e5_m_per_s": 2.65, "resistivity_times_mean_free_path_1e-16_ohm_m2": 18.4, "lowest_plasma_frequency_eV": 2.66, "highest_plasma_frequency_eV": 2.8, "resistivity_times_mean_free_path_along_best_axis_1e-16_ohm_m2": 17.5, "resistivity_times_mean_free_path_along_worst_axis_1e-16_ohm_m2": 20.6, "spin_polarisation_of_current_percent": 19}, "ground_state": {"method": "r²SCAN", "program": "dft", "energy_above_hull_meV_per_atom": 131, "magnetic_order": "ferromagnetic"}, "notes_on_the_results": {"notes": ["The plasma frequency is 2.80 eV in the ab plane and 2.66 along c, with a root mean square of 2.76.", "The resistivity times λ is 17.5 × 10⁻¹⁶ Ω m² in the ab plane and 20.6 along c, with a harmonic mean of 18.4.", "The mean plasma frequency is 2.13 eV for the majority spin and 1.75 eV for the minority spin, which add in squares. In these sums the two spins have 0.32 and 0.23 states per eV and atom, with root-mean-square velocities of 2.69 and 2.59 × 10⁵ m/s. With one relaxation time, the current's spin polarisation is 19%, in favour of the majority spin."]}, "run_times": {"this_property": ["r²SCAN single point with band energies, 10 runs (12 atoms, 784 k-points, spin-polarised): from 20 s (bands at 58 k-points) to 53 s (bands at 320 k-points) on 16 vCPUs (AMD EPYC), summing to 6.2 min.", "BoltzTraP2, band interpolation and Boltzmann transport, 4 runs (12 atoms): from 7 s (19 bands, 58 irreducible k-points) to 14 s (20 bands, 1,030 irreducible k-points) on 4 vCPUs (AMD EPYC), summing to 35 s.", "Together these used 1.7 vCPU-hours."]}}